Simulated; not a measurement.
{"formula": "Na2CdSnO4", "space_group": "P2/m", "property": "spin–orbit splittings at the band edges", "method": {"name": "r²SCAN with spin–orbit coupling", "program": "dft", "known_error": "In our tests on 11 semiconductors with no atom heavier than tellurium, r²SCAN's split-off energies were typically 5% under the measured ones (in Carrier and Wei, arXiv:cond-mat/0403409), while its gaps are usually too narrow, and its spin splittings have had only one test against measurement (Sakano et al., arXiv:1205.3005)."}, "notes": ["The bands, and so the gap, were made self-consistent with spin–orbit coupling, with no atom moved.", "The crystal has an inversion, which with time reversal keeps every level twofold, so no band's spins are split.", "Coordinates of k are in the reciprocal axes of the conventional cell.", "The remaining notes are on the crystal's structure and ground state.", "The gap of an oxide of Zn, Cd, In or tetravalent Sn in r²SCAN is often half the real one."], "values": {"r²SCAN_gap_without_the_coupling_eV": 1.84, "r²SCAN_gap_with_the_coupling_eV": 1.84, "valence_top_at": "zone-boundary point k = (0, 0, 0.5)", "conduction_bottom_at": "Γ", "valence_spin_splitting_meV": 0, "valence_spin_splitting_coefficient_α_eV_Å": 0, "conduction_spin_splitting_meV": 0, "conduction_spin_splitting_coefficient_α_eV_Å": 0}, "structure": {"cell": {"a": 5.731, "b": 3.219, "c": 5.751, "beta": 109.73}, "sites": [["Na", "1a", 0, 0, 0], ["Na", "1e", 0.5, 0.5, 0], ["Cd", "1f", 0, 0.5, 0.5], ["Sn", "1g", 0.5, 0, 0.5], ["O", "2m", 0.2738, 0, 0.7105], ["O", "2n", 0.2842, 0.5, 0.2836]], "relaxed_in": "r²SCAN", "starting_structure": "a calculated one from the Alexandria database"}, "ground_state": {"method": "r²SCAN", "program": "dft", "energy_above_hull_meV_per_atom": 28, "magnetic_order": "none"}, "notes_on_the_results": {"notes": ["Without the coupling, neither edge is a threefold level that lies clear of the other bands, so no split-off energy is given."]}, "run_times": {"this_property": ["r²SCAN+SOC single point with band energies (8 atoms, 96 k-points, with a search for the band edges over many further k-points): 14 s on 16 vCPUs (Intel Xeon)."]}}